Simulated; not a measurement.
{"fragment": "Al(N(CH3)2)", "formula": "AlC2H6N", "face": "Al₃Ti(110)", "about": "Part of a network of reactions for the thermal atomic layer deposition of Al3Ti on itself. The slab was cut from the crystal at rev-vdW-DF2's lattice (a = 3.833, c = 8.610 Å), and is 8.1 Å thick, with its lowest 57% of atoms held and Al outermost. In rev-vdW-DF2 it had the lowest surface energy of 23 endings of 9 low-index faces that aren't polar, each in its smallest cell, at chemical potentials midway between those of the film's equilibria with its two neighbouring solids. In rev-vdW-DF2's tests of this slab with Cl, CO and an adatom, a finer k-mesh than the energies' moved an energy of adsorption by up to 0.03 eV (1.9%), a wider cell (where the site was the same) by 0.007 eV (0.5%), and more held layers by 0.07 eV (4.5%), where the percentages are of those energies' mean size.", "method": "Plane-wave PAW DFT. rev-vdW-DF2 made the structures and vibrations, from starts that learned potentials proposed, and r²SCAN+rVV10, optB88-vdW and RPBE are single points on those structures. optB88-vdW is close kin to rev-vdW-DF2, so their agreement shows little, and RPBE has no dispersion, so it binds large fragments too weakly. A star marks what is adsorbed. Each fragment is alone in its cell on a clean face, where a film that grows is crowded and rough. Energies are electronic, with no zero-point energy unless they say so. The slab is Al66Ti18, with its lowest 48 atoms held, in a cell of 1.40 nm² by 25 Å, with a dipole correction. Its k-mesh is 2×2 shifted for structures and 3×3 shifted for energies, which are extrapolated from a Gaussian smearing of 0.2 eV. Each energy had a search for lower electronic states. rev-vdW-DF2's also tested for a magnet, and the other methods have spin only where it found one. Free molecules and solids were relaxed in rev-vdW-DF2 too, in cells and meshes of their own, and each method has one cutoff for them and the slab. Atoms count as bonded within 1.22 times the sum of their covalent radii plus 0.1 Å, and hollows of different stacking aren't told apart. Wavenumbers are with the slab held still, so by the reduced mass the stretch of a bond to one of its atoms is too low, by up to about half where that atom is much the lighter.", "search": "The learned potential PET-MAD relaxed 112 starts, which were made by docking it at random sites. It then tried 64 changes to the lowest. Another learned potential relaxed 144 more starts. DFT relaxed 5 of the proposed structures.", "known_errors": ["Against 9 binding energies of H, O and small molecules on Ru, Rh and Ir, derived from measurements, the mean absolute error was 0.33 eV (29% of the mean size) in rev-vdW-DF2, 0.49 (43%) in r²SCAN+rVV10, 0.33 (29%) in optB88-vdW and 0.29 (25%) in RPBE. In rev-vdW-DF2, all of them were too strong. RPBE's error is mostly that of NH₃ and two alkanes, which it binds too weakly or not at all. In rev-vdW-DF2, 7 differences between them of over 0.2 eV (0.61 on average) were 25% off, and 100% had the right sign. So rev-vdW-DF2 missed our pass mark (0.2 eV and 25%, with differences under 50% off and 85% right in sign). Trends between faces are barely tested. No measured case had a halogen, a precursor or a large ligand, or was on Mo or a compound.", "In all 26 whole reactions that were checked against tabulated enthalpies (of metal halides, carbonyls and RuO₄), all four methods put the way from the gaseous precursor to the film too far uphill, by a mean 1.6 to 1.9 eV a molecule (47% to 57% of the mean size). Their spread doesn't show this error, and how it's shared among the steps is unknown.", "A random 75 early fragments were searched again, about three times as hard and from another seed. In rev-vdW-DF2 that found a state over 0.1 eV lower (3% of a mean formation energy) in 6 of them, by at most 0.8 eV. The larger ones among them had had about 50 to 65 starts on PET-MAD, where later ones have 112."], "formation_energy_eV": {"reaction": "Al(solid) + 2 CH4(g) + NH3(g) → Al(N(CH3)2)* + 2.5 H2(g)", "rev-vdW-DF2": 0.95, "r²SCAN+rVV10": 1.19, "optB88-vdW": 0.85, "RPBE": 2.01, "range": "1.16 eV, 93% of their mean size (0.34 eV without RPBE)", "signs": "agree"}, "in_rev-vdW-DF2": {"bonded": "Al to 4 Al and 1 Ti; N to 1 Al", "bonds_to_the_slab_Å": {"Al1–Ti(s)": [2.54], "Al1–Al(s)": [2.67, 2.71, 3.04, 3.05], "N6–Al(s)": [2.12]}, "own_bonds_Å": {"Al1–N6": 1.94, "C2–N6": 1.48, "N6–C7": 1.48}, "bader_charge_e": -0.52, "bader_charges_e": {"Al1": 0.37, "C2": 0.28, "N6": -1.5, "C7": 0.3}, "work_function_eV": {"clean": 4.3, "with_it": 3.71}, "d_band_centre_of_the_bonded_atoms_when_clean_eV": 1.23, "largest_move_of_a_slab_atom_Å": 0.22, "wavenumbers_cm-1": "84 86 104 168 179 224 238 249 261 329 388 518 887 1020 1071 1096 1130 1206 1384 1410 1417 1433 1437 1453 2894 2896 2951 2960 2967 2987", "poses_and_their_eV_above_it_on_the_structures_mesh": [["Al to 4 Al and 1 Ti; N to 1 Al", 0.0], ["Al to 4 Al and 1 Ti", 0.04], ["Al to 5 Al and 1 Ti; N to 1 Al", 0.07]], "structure_Å": "Al1 0.00 0.00 1.16; C2 2.14 -1.12 2.79; H3 2.73 -2.03 2.98; H4 2.74 -0.44 2.16; H5 1.95 -0.62 3.76; N6 0.87 -1.45 2.12; C7 0.06 -2.31 3.01; H8 -0.91 -2.55 2.54; H9 0.59 -3.26 3.20; H10 -0.14 -1.82 3.98; Ti(s) -0.44 -0.03 -1.34; Al(s) 1.00 2.27 0.07; Al(s) -1.78 -2.13 -0.08; Al(s) -1.78 2.18 -0.02; Al(s) 1.04 -2.25 0.17"}, "run_times": ["a search for a fragment's poses with the learned potential PET-MAD (94 atoms): 828 s on 16 vCPUs (Intel Xeon).", "relaxations with a learned potential, and not DFT (94 atoms): 40 s on one shared H100.", "rev-vdW-DF2 relaxation of a slab, 6 runs (84 to 94 atoms): 22 to 189 s each on 16 vCPUs (AMD EPYC, Intel Xeon).", "rev-vdW-DF2 single point on a slab, with a search for lower electronic states, 4 runs (84 to 94 atoms): 16 to 228 s each on 16 vCPUs (AMD EPYC).", "r²SCAN+rVV10 single point on a slab, with a search for lower electronic states, 2 runs (84 to 94 atoms): 87 to 93 s each on 16 vCPUs (AMD EPYC).", "optB88-vdW single point on a slab, with a search for lower electronic states, 2 runs (84 to 94 atoms): 23 to 63 s each on 16 vCPUs (AMD EPYC, Intel Xeon).", "RPBE single point on a slab, with a search for lower electronic states, 2 runs (84 to 94 atoms): 21 to 28 s each on 16 vCPUs (AMD EPYC).", "rev-vdW-DF2 force constants of an adsorbate by finite differences in the DFT code, 2 runs (94 atoms): 322 to 350 s each on 16 vCPUs (AMD EPYC)."]}